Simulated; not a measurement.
{"property": "capture of carriers at a defect's level", "host": "monoclinic HfO₂", "formula": "HfO2", "space_group": "P2_1/c", "defect": "Ba on a site of Hf next to C on a site of O", "symbol": "Ba_Hf–C_O", "level": "(+3/+2)", "lies_on": "site 2 of O's 2 kinds (3 Hf at a mean 2.08 Å in the crystal)", "method": "Every value is calculated by DFT, and not measured, in our plane-wave PAW DFT code. Each is under its method's name: the screened hybrid HSE06; DD-r²SCAN, which is r²SCAN with a share of 1/ε∞ = 0.22 of unscreened exact exchange; the middle-range hybrid HISS; or plain r²SCAN, whose gap is too narrow. The cell has 144 sites, on r²SCAN's lattice, with one mean-value k-point and smooth cutoffs centred on 510 eV (HSE06 and HISS) and 540 eV (DD-r²SCAN and r²SCAN). Each charge's start came from a search of many sites, shapes and spins in r²SCAN and HSE06, on an earlier build. HSE06 relaxed those starts. To find two states that a downhill path joins, one charge's structure is then given the other charge and relaxed. Each method relaxed both states at those spins, and followed each along the line through the minima, with closed shells kept unpolarised. Lower electronic states were searched for at both minima's structures, and not at the other points. The points take a looser SCF tolerance than the default, which moved a test's energy by under 0.2 meV. Where the carrier leaves its orbital on the defect, the difference of the two curves is extended as a straight line. Levels have Kumagai and Oba's correction (Phys. Rev. B 89, 195205), and count from that method's own band edges. The ions beyond the cell are added, as a second vibration that a point charge displaces, to the relaxation energies, Huang–Rhys factors, light, barriers and cross-sections. Cross-sections follow Alkauskas, Yan and Van de Walle (Phys. Rev. B 90, 075202), on each method's anharmonic curves. All take HSE06's electron–phonon coupling with the bands within 26 meV of the edge, uncorrected for the cell's charge, and a point charge's Sommerfeld factor at HSE06's harmonic mean mass. That analysis is by our own code. There is no spin–orbit coupling, dispersion term, vibrational entropy or narrowing of the gap by vibrations.", "lab_check": {"result": "This kind missed most of the marks that were set before it was compared with measurements. Only its levels passed. The figures are HSE06's, mostly for Si, Ge and GaN, and no gate oxide or silicon nitride was checked.", "levels": "Passed in HSE06 and DD-r²SCAN, and missed in the other two. 55 of 57 were found, and missed by 0.13 eV on average (10% of the gap), and by up to 0.67. DD-r²SCAN's missed by 0.13, HISS's by 0.18 and r²SCAN's by 0.28. Differences within a host missed by 0.14 eV, which is 90% of their mean size, though those over 0.2 eV had the right sign in 93% of pairs. The only three in oxides (Ga₂O₃ and ZnO) were all about 0.4 eV too shallow (34 to 71% of their depth). HSE06's gaps of GaN and AlN are 8% too narrow, and the other hybrids' 5 to 16% too wide. Oxides' gaps may be further off.", "relaxation_energies": "Missed. 20 were too large by 0.17 eV on average (53% of the measured mean), as an offset and not a factor, and the other hybrids' were larger still. In GaN about 0.07 eV of that comes from how the measured ones are defined. Changes within a host were good to 28%, and those over 0.1 eV had the right sign in 96% of pairs. Ten phonon energies were 37% too low, largely as they leave out the ions beyond the cell.", "light": "Missed. All 16 energies were too low, by 0.45 eV on average (17%; DD-r²SCAN's missed by 12% and HISS's by 11%) and by up to 1.3 in ZnO, though changes over 0.2 eV within a host all had the right sign. Ten widths in GaN were within 11% on average, but their order was unreliable.", "cross_sections": "Missed badly. 30 of 44 got a value. The 16 that release under three times their relaxation energy were off by a median factor of 10, and by up to 10⁵. The other 14 were off by a median factor of about 6,000, and by up to 10¹⁰ or more, nearly all too low, as were all 7 at attractive centres.", "barriers": "Missed. The cross-sections' own had a value for only 11, which missed by 0.02 eV on average, or as much as their size. Of the 16 classical barriers on the curves, 8 were under 0.1 eV, and the rest were 0.12 to 2.3 eV. So a high barrier or a small cross-section here doesn't show that the real capture is slow."}, "known_error": "A random sample, of 69 levels of 25 defects, was repeated in HSE06 in a cell about twice as large, at one k-point. In gaps over 2 eV the levels moved by 0.3% of the gap on average, the relaxation energies by 1.5% of their mean and the barriers by 5% of theirs. In narrower gaps those were 1.3%, 7% and 27%, the last mostly in a few cases. Cross-sections typically moved under twofold, but at worst by over 10⁵ (in Ge). By the later, fuller set of those repeats, about one in nine distances between the minima, and one in seven Huang–Rhys factors, moved by 10% or more. Searching 26 crossings in all coordinates changed their barriers by about 20% of their mean, and lowered 5 by over 0.1 eV. In a small cell, VASP's HSE06 repeated 172 sums of the two relaxation energies to 0.3% of their mean in the wider gaps, and to 0.5% in the narrower. In one more it ended in another electronic state, and was 55% higher. A barrier that rests on an extended curve is rough. Searching 61 defects again, with three times the random moves, found a lower state at 7 of their 183 stable charges (4%).", "definitions": "Q is the mass-weighted distance along the straight line from the higher charge's minimum (x = 0) to the lower's (x = 1). A charge's relaxation energy is its energy at the other's structure above its own minimum. Its phonon energy is from the cell's curvature along Q about that minimum, and its Huang–Rhys factor counts the phonons in its relaxation. A barrier on the curves is the least classical energy at which the two states meet, with the carrier at its band's edge. Tunnelling or a crossing off the line can make a real activation energy far lower, and a repulsive centre's field adds to it. Marcus's is (released − λ)²/4λ, for the mean relaxation energy λ, where the two are within twofold. A capture is inverted if it releases more than the final charge's relaxation energy. Light's energies are vertical ones, between the level and that band's edge. They're given where they lie in the gap and both charges keep the carrier on the defect, and don't show that it glows. A width is at half height, for a Gaussian. It takes one vibration along the line for all those in the cell, and so is narrower than they would give wherever soft and stiff ones both take part. A cross-section is for direct capture by many phonons alone, into one final structure, and is the coefficient over √(3kT/m), with the density-of-states mass. It leaves out capture through excited or hydrogen-like states, other vibrations, Auger capture and light, so a real one can be far larger. The carrier is taken to be in its band, though many oxides trap holes by themselves. A host's atom between the sites, with an empty site beside it, has sometimes just swung aside by about 1 Å, with its bonds whole. A small v is a vacancy.", "notes_with_values_in_HSE06_unless_they_name_another_method": ["In this host HSE06 traps a hole with no defect, about 0.11 eV from its band's edge. So a defect binds one only by as much as its level is deeper than that.", "Some of these results are doubtful; see the notes after them."], "band_gap_eV": {"HSE06": 5.72, "DD-r²SCAN": 6.58, "HISS": 6.58, "r²SCAN": 4.59}, "level_above_valence_band_eV": {"HSE06": 0.39, "DD-r²SCAN": 0.85, "HISS": 0.86, "r²SCAN": -0.19}, "distance_between_the_minima_u½Å": {"HSE06": 2.91, "DD-r²SCAN": 2.91, "HISS": 2.92, "r²SCAN": 2.61}, "longest_move_of_an_atom_Å": {"HSE06": 0.31, "DD-r²SCAN": 0.3, "HISS": 0.3, "r²SCAN": 0.25}, "part_of_each_relaxation_energy_from_ions_beyond_the_cell_eV": 0.28, "states": [{"charge": 3, "net_spin_μB": 1, "structure_in_HSE06": "One C lies between the sites, with 2 O at 1.29 to 1.32 Å and 2 Hf at 2.39 to 2.65 Å. One Ba lies 0.51 Å from a 7-fold site of Hf, with 8 O at 2.37 to 3.26 Å. A 3-fold site of O is empty, 2.14 Å from the C and 1.60 Å from the Ba. Those two atoms are 3.27 Å apart.", "relaxation_is_a_rough_one_from_an_extended_curve_in": "HSE06, DD-r²SCAN and r²SCAN", "relaxation_energy_eV": {"HSE06": 1.04, "DD-r²SCAN": 1.21, "HISS": 1.31, "r²SCAN": 0.69}, "phonon_energy_meV": {"HSE06": 30, "DD-r²SCAN": 31, "HISS": 32, "r²SCAN": 24}, "Huang_Rhys_factor": {"HSE06": 29.0, "DD-r²SCAN": 33.0, "HISS": 35.0, "r²SCAN": 20.0}}, {"charge": 2, "net_spin_μB": 0, "structure_in_HSE06": "One C lies between the sites, with 2 O at 1.29 to 1.32 Å and 2 Hf at 2.39 to 2.65 Å. One Ba lies 0.54 Å from a 7-fold site of Hf, with 8 O at 2.33 to 3.18 Å. A 3-fold site of O is empty, 2.15 Å from the C and 1.55 Å from the Ba. Those two atoms are 3.20 Å apart.", "relaxation_energy_eV": {"HSE06": 1.4, "DD-r²SCAN": 1.42, "HISS": 1.47, "r²SCAN": 1.11}, "phonon_energy_meV": {"HSE06": 33, "DD-r²SCAN": 34, "HISS": 35, "r²SCAN": 32}, "Huang_Rhys_factor": {"HSE06": 37.0, "DD-r²SCAN": 37.0, "HISS": 37.0, "r²SCAN": 29.0}}], "electron_capture": {"reaction": "Ba_Hf–C_O(+3) + e⁻ → Ba_Hf–C_O(+2)", "centre": "attractive", "energy_released_eV": {"HSE06": 5.33, "DD-r²SCAN": 5.73, "HISS": 5.72, "r²SCAN": 4.78}, "barrier_rests_on_an_extended_curve_in": "HSE06, DD-r²SCAN and r²SCAN", "barrier_on_the_curves_eV": {"DD-r²SCAN": "over 2.5", "HISS": "over 2.5"}, "Marcus's_barrier_eV": {"HSE06": "over 2.5", "DD-r²SCAN": "over 2.5", "HISS": "over 2.5", "r²SCAN": "over 2.5"}, "emitted_light_eV": {"HSE06": 3.94, "DD-r²SCAN": 4.3, "HISS": 4.25, "r²SCAN": 3.67}, "its_width_at_0_K_eV": {"HSE06": 0.59, "DD-r²SCAN": 0.59, "HISS": 0.59, "r²SCAN": 0.57}, "doubts_on_the_cross_section": "In HSE06 the capture releases over three times its relaxation energy, where one vibration gives far too little, and other routes usually take over. The coupling along the line is very weak, as it is where symmetry forbids it, so other vibrations, or a band just past the edge, may carry the capture. An attractive centre often captures much faster through its hydrogen-like states.", "direct_multiphonon_cross_section_at_300_K_cm²": {"HSE06": "under 1e-24", "DD-r²SCAN": "under 1e-24", "HISS": "under 1e-24", "r²SCAN": "under 1e-24"}, "in_HSE06": {"coupling_eV_per_u½Å": 0.0004, "coupling_taken_at": "Ba_Hf–C_O(+3)", "Sommerfeld_factor_at_300_K": 31.0}}, "hole_capture": {"reaction": "Ba_Hf–C_O(+2) + h⁺ → Ba_Hf–C_O(+3)", "centre": "repulsive", "energy_released_eV": {"HSE06": 0.39, "DD-r²SCAN": 0.85, "HISS": 0.86, "r²SCAN": -0.19}, "barrier_rests_on_an_extended_curve_in": "DD-r²SCAN and r²SCAN", "barrier_on_the_curves_eV": {"DD-r²SCAN": 0.03, "HISS": 0.05}, "Marcus's_barrier_eV": {"HSE06": 0.14, "DD-r²SCAN": 0.04, "HISS": 0.05, "r²SCAN": 0.33}, "absorbed_light_that_frees_the_carrier_eV": {"HSE06": 1.78, "DD-r²SCAN": 2.28, "HISS": 2.33, "r²SCAN": 0.91}, "doubts_on_the_cross_section": "A point charge overstates the repulsion of so heavy or weakly screened a carrier.", "direct_multiphonon_cross_section_at_300_K_cm²": {"HSE06": 4.2e-21, "DD-r²SCAN": 1.5e-19, "HISS": 8.1e-20, "r²SCAN": 1.5e-24}, "its_range_among_the_hybrids_in_decades": 1.6, "in_HSE06": {"coupling_eV_per_u½Å": 0.048, "coupling_taken_at": "Ba_Hf–C_O(+3)", "Sommerfeld_factor_at_300_K": 6.9e-06, "coefficient_at_300_K_cm³_per_s": 2.7e-14, "cross_section_cm²": {"150 K": 1.6e-23, "450 K": 6.2e-20}, "its_activation_energy_near_300_K_eV": 0.19}}, "agreement_between_methods": {"the_level_lies": {"in the gap's lower half": "HSE06, DD-r²SCAN and HISS", "outside the gap": "r²SCAN"}, "the_lower_barrier_on_the_curves_is": {"the hole's": "HSE06, DD-r²SCAN, HISS and r²SCAN"}, "the_electron's_capture_is": {"inverted": "HSE06, DD-r²SCAN, HISS and r²SCAN"}, "the_hole's_capture_is": {"not inverted": "HSE06, DD-r²SCAN, HISS and r²SCAN"}, "range_of_λ_among_the_hybrids_as_percent_of_its_mean": 13}, "atoms_in_HSE06": {"orbital_that_takes_the_carrier": "By Löwdin's projections at x = 0.5 and one k-point, which can make like atoms differ, it has 56% on O5 (mostly p), 14% on O15 (mostly p) and 5% on Ba1 (mostly p), and 5% on the half of the atoms that is furthest from the defect.", "bonds_and_near_distances_that_change_most_Å_from_+3_to_+2": ["O5–O15 2.32 → 2.65", "Hf3–O5 2.256 → 2.041", "Hf4–O5 2.086 → 1.950", "O12–Ba1 3.417 → 3.535", "Hf4–O16 2.157 → 2.252", "O11–Ba1 2.620 → 2.697", "O1–Ba1 3.257 → 3.183"], "columns": "atom | place at x = 0, in Å from the defect's middle | move to x = 1, in Å | moments at x = 0 and 1, in μB | Bader charges likewise", "nearest_atoms": ["C1 | 0.33 -1.48 0.91 | 0.01 -0.01 0.00 | 0.00 0.00 | 1.19 1.19", "Ba1 | -0.81 1.15 -0.66 | 0.02 -0.06 0.04 | 0.06 0.00 | 1.58 1.56", "O1 | 0.13 -0.66 1.88 | -0.01 0.00 -0.01 | 0.00 0.00 | -1.34 -1.35", "O2 | -0.26 -2.62 1.17 | 0.00 0.00 0.00 | 0.00 0.00 | -1.35 -1.35", "Hf1 | 1.73 -1.39 -1.02 | 0.00 0.00 0.00 | 0.00 0.00 | 2.71 2.70", "O3 | 2.58 -0.10 0.58 | 0.00 0.00 0.00 | 0.00 0.00 | -1.43 -1.43", "O4 | -2.06 -0.27 -2.09 | -0.01 -0.01 -0.02 | 0.01 0.00 | -1.38 -1.38", "O5 | -0.16 3.42 -1.01 | 0.11 -0.19 -0.22 | 0.66 0.00 | -0.91 -1.34", "O6 | 0.75 -0.33 -2.53 | 0.01 -0.01 -0.02 | 0.00 0.00 | -1.39 -1.39", "Hf2 | 1.39 1.21 1.82 | 0.00 0.01 0.00 | 0.00 0.00 | 2.70 2.69", "O7 | 2.40 -2.73 0.46 | 0.00 0.00 0.00 | 0.00 0.00 | -1.39 -1.39", "O8 | -0.40 1.94 1.71 | -0.01 0.01 0.03 | 0.00 0.00 | -1.33 -1.34", "O9 | -0.02 -2.44 -1.40 | 0.00 0.01 0.00 | 0.00 0.00 | -1.35 -1.35", "O10 | -2.45 -0.29 0.71 | -0.04 -0.02 0.01 | 0.01 0.00 | -1.38 -1.38", "O11 | -2.37 2.52 -2.26 | -0.04 -0.01 0.00 | 0.00 0.00 | -1.39 -1.39", "O12 | 0.35 2.05 -3.74 | 0.02 -0.01 -0.08 | 0.01 0.00 | -1.36 -1.36", "Hf3 | -0.79 3.61 -3.17 | 0.04 -0.04 0.06 | 0.00 0.00 | 2.76 2.77", "Hf4 | 1.82 4.07 -0.97 | -0.13 -0.01 -0.03 | 0.00 0.00 | 2.76 2.75", "O13 | -4.34 -0.45 -2.81 | -0.01 0.00 0.00 | 0.00 0.00 | -1.34 -1.35", "O14 | 0.98 4.63 -2.86 | 0.01 0.03 -0.06 | 0.01 0.00 | -1.35 -1.35", "O15 | 0.52 5.53 -0.31 | 0.05 0.10 0.02 | 0.19 0.00 | -1.24 -1.35", "O16 | 2.82 5.05 0.67 | 0.00 0.00 0.01 | 0.00 0.00 | -1.41 -1.41"]}, "curves_in_HSE06": {"columns": "x | Q in u½Å | the cell's energy in eV above its own minimum, of Ba_Hf–C_O(+3) | of Ba_Hf–C_O(+2). Brackets mark a point that the curve leaves out, as one charge's electrons are changing their state there or before it, and a dash one that wasn't obtained.", "points": ["-1.65 | -4.81 | 2.604 | (7.216)", "-1.22 | -3.55 | 1.402 | 5.272", "-0.80 | -2.33 | 0.603 | 3.546", "-0.40 | -1.16 | 0.149 | 2.163", "0.00 | 0.00 | 0.000 | 1.112", "0.25 | 0.73 | 0.056 | 0.627", "0.50 | 1.46 | 0.214 | 0.279", "0.75 | 2.18 | 0.444 | 0.070", "1.00 | 2.91 | (0.652) | 0.000", "1.35 | 3.94 | (0.857) | 0.140", "1.73 | 5.05 | – | 0.598", "2.12 | 6.19 | – | 1.397", "2.54 | 7.40 | – | 2.595"]}, "host_crystal": {"primitive_cell_Å": ["5.1136 0.0000 -0.0068", "0.0000 5.1816 0.0000", "-0.8647 0.0000 5.2237"], "supercell_matrix": [[-1, 2, -1], [1, 2, 1], [2, -1, -1]], "nearest_image_Å": 12.4, "means_over_directions_in_r²SCAN": {"optical_permittivity": 4.55, "static_permittivity": 17.6, "mean_longitudinal_optical_phonon_meV": 83}, "masses_of_one_band_and_valley_in_HSE06": {"electron": {"density_of_states": 1.6, "harmonic_mean": 1.3}, "hole": {"density_of_states": 3.1, "harmonic_mean": 2.7}}}, "notes_on_the_results": {"notes_with_values_in_HSE06_unless_they_name_another_method": ["This Ba_Hf–C_O(+3) lies 1.27 eV above the lowest that was found at that charge, and so is metastable. The level between the two charges' lowest states is at 1.66 eV from the valence band's edge.", "In Ba_Hf–C_O(+3), C has left its site.", "Ba_Hf–C_O(+3) is never the lowest charge (a negative U), by at least 0.72 eV: +4 and +2 are equal at 2.37 eV from the valence band's edge.", "In Ba_Hf–C_O(+2), C has left its site.", "In r²SCAN the level lies outside the gap, so one of the two charges would give up its carrier to a band.", "With no defect, this host traps two holes in HSE06 as an O–O bond, and this level is little deeper than that, if at all. "]}, "run_times": ["HSE06 relaxation and search for lower electronic states in our DFT code, 4 runs (144 atoms): 33 to 48 s each on one H100.", "HSE06 in our DFT code: both charges' relaxations, the points of both curves, and the searches for lower electronic states (144 atoms): 263 s on one H100.", "HSE06 relaxation of the perfect supercell, and band edges in the primitive cell, in our DFT code (144 atoms): 19 s on one H200.", "HSE06 electron–phonon couplings with the band edges in our DFT code (144 atoms): 179 s on one H100.", "DD-r²SCAN in our DFT code: both charges' relaxations, the points of both curves, and the searches for lower electronic states (144 atoms): 294 s on one H100.", "DD-r²SCAN relaxation of the perfect supercell, and band edges in the primitive cell, in our DFT code (144 atoms): 17 s on one H200.", "HISS in our DFT code: both charges' relaxations, the points of both curves, and the searches for lower electronic states (144 atoms): 397 s on one H100.", "HISS relaxation of the perfect supercell, and band edges in the primitive cell, in our DFT code (144 atoms): 49 s on one H200.", "r²SCAN in our DFT code: both charges' relaxations, the points of both curves, and the searches for lower electronic states (144 atoms): 1,429 s on 32 vCPUs (AMD EPYC 9755).", "r²SCAN relaxation of the perfect supercell, and band edges in the primitive cell, in our DFT code (144 atoms): 20 s on 32 vCPUs (AMD EPYC)."]}